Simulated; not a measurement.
{"formula": "CsKLi4Sb2", "space_group": "Pmm2", "property": "band gap", "method": {"name": "HSE06, without phonons or spin–orbit coupling, but for the values that name the coupling", "program": "dft", "known_error": "In our tests on 150 semiconductors to which it gave 1 to 4 eV, HSE06 missed the measured gap by 0.3 eV on average, and was up to about 1 eV too narrow in ionic ones."}, "notes": ["The change that spin–orbit coupling makes to the gap is from HSE06 made self-consistent with it.", "In our tests on 16 gaps under 4 eV, HSE06 with the coupling was 0.2 eV narrower than measured on average, and it can be 1 eV narrower in an ionic crystal."], "structure": {"cell": {"a": 4.776, "b": 7.326, "c": 6.76}, "sites": [["Cs", "1a", 0, 0, 0], ["K", "1d", 0.5, 0.5, 0.2079], ["Li", "2g", 0, 0.1922, 0.5151], ["Li", "2h", 0.5, 0.3107, 0.6944], ["Sb", "1b", 0, 0.5, 0.7628], ["Sb", "1c", 0.5, 0, 0.4565]], "relaxed_in": "r²SCAN+rVV10", "starting_structure": "a calculated one from the Open Quantum Materials Database"}, "values": {"band_gap_eV": 1.33, "gap_type": "direct", "valence_top_at": "Γ", "conduction_bottom_at": "Γ", "least_direct_gap_eV": 1.33, "band_gap_with_spin_orbit_eV": 1.27, "least_direct_gap_with_spin_orbit_eV": 1.27}, "ground_state": {"method": "r²SCAN+rVV10", "program": "dft", "energy_above_hull_meV_per_atom": 12, "band_gap_eV": 1.14, "band_gap_with_spin_orbit_eV": 1.1, "magnetic_order": "none"}, "run_times": {"this_property": ["HSE06 single point with band energies (8 atoms, 64 k-points, bands at 3 k-points): 18 s on 16 vCPUs (Intel Xeon).", "HSE06 single point (8 atoms, 16 k-points): 7 s on 16 vCPUs (Intel Xeon).", "HSE06+SOC single point (8 atoms, 16 k-points): 34 s on 16 vCPUs (Intel Xeon).", "Together these used 16 vCPU-minutes."]}}